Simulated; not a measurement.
{"formula": "Ba2Ca2Bi2O", "space_group": "I4/mmm", "property": "band gap", "method": {"name": "HSE06, without phonons or spin–orbit coupling, but for the values that name the coupling", "program": "dft", "known_error": "In our tests on 56 compounds of Tl, Pb or Bi, HSE06 without spin–orbit coupling missed the measured gap by 0.5 eV on average, and was usually too wide."}, "notes": ["The change that spin–orbit coupling makes to the gap is from HSE06 made self-consistent with it.", "The gap with the coupling is the one to compare with measurement.", "In our tests on 16 gaps under 4 eV, HSE06 with the coupling was 0.2 eV narrower than measured on average, and it can be 1 eV narrower in an ionic crystal.", "Coordinates of k are in the reciprocal axes of the conventional cell.", "The remaining notes are on the crystal's structure and ground state.", "The ground state's two gaps alone don't show whether spin–orbit coupling has inverted the bands."], "caution": "Some of these results are doubtful; see the notes after them.", "structure": {"cell": {"a": 4.935, "c": 17.82}, "sites": [["Ba", "4e", 0, 0, 0.1639], ["Ca", "4c", 0, 0.5, 0], ["Bi", "4e", 0, 0, 0.372], ["O", "2a", 0, 0, 0]], "relaxed_in": "r²SCAN+rVV10", "starting_structure": "a calculated one, made by putting other elements into a structure from the Materials Project or the Crystallography Open Database and relaxing it with the learned potential PET-OMat"}, "values": {"band_gap_eV": 0.86, "gap_type": "direct", "valence_top_at": "zone-boundary point k = (0, 0, 1)", "conduction_bottom_at": "zone-boundary point k = (0, 0, 1)", "least_direct_gap_eV": 0.86, "band_gap_with_spin_orbit_eV": 0.26, "least_direct_gap_with_spin_orbit_eV": 0.26}, "ground_state": {"method": "r²SCAN+rVV10", "program": "dft", "energy_above_hull_meV_per_atom": 0, "band_gap_eV": 0.65, "band_gap_with_spin_orbit_eV": 0.1, "magnetic_order": "none"}, "notes_on_the_results": {"notes": ["In so narrow a gap the coupling may have inverted the bands, which this calculation doesn't check."]}, "run_times": {"this_property": ["HSE06 single point (7 atoms, 64 k-points): 12 s on 16 vCPUs (AMD EPYC).", "HSE06+SOC single point (7 atoms, 64 k-points): 81 s on 16 vCPUs (AMD EPYC).", "HSE06+SOC single point with band energies, 2 runs (7 atoms, 64 k-points, bands at 3 k-points): 2.9 to 7.3 min each on 16 vCPUs.", "Together these used 3.1 vCPU-hours."]}}